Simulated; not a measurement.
{"formula": "Ag8Ga2Al3", "space_group": "C2/m", "property": "electric field gradients and quadrupole couplings", "method": {"name": "r²SCAN", "program": "dft", "known_error": "In our tests on 74 crystals, 83 quadrupole couplings of various elements lay typically 10% from the measured ones, and within 25% four times in five, though small ones can be far off."}, "notes": ["The gradients are for atoms at rest. Vzz is the tensor's principal value of largest size. A coupling is the size of eQVzz/h, for the isotope's tabulated quadrupole moment Q (Stone, IAEA, INDC(NDS)-0833, 2021). A site's number counts its element's sites in the structure's order."], "caution": "Some of these results are doubtful; see the notes after them.", "structure": {"cell": {"a": 11.495, "b": 7.604, "c": 5.301, "beta": 98.23}, "sites": [["Ag", "4i", 0.1907, 0, 0.3032], ["Ag", "4i", 0.409, 0, 0.6299], ["Ag", "8j", 0.12, 0.3121, 0.9155], ["Ga", "4i", 0.2043, 0, 0.7927], ["Al", "2a", 0, 0, 0], ["Al", "4h", 0, 0.1768, 0.5]], "relaxed_in": "r²SCAN", "starting_structure": "a calculated one from the Alexandria database"}, "values": {"sites": {"Ag1": {"Vzz_1e21_V_per_m2": 6.53, "asymmetry": 0.18}, "Ag2": {"Vzz_1e21_V_per_m2": -6.31, "asymmetry": 0.83}, "Ag3": {"Vzz_1e21_V_per_m2": -4.36, "asymmetry": 0.51}, "Ga": {"Vzz_1e21_V_per_m2": -3.28, "asymmetry": 0.15, "isotope": "69Ga", "quadrupole_coupling_size_MHz": 13.5, "highest_NQR_line_MHz": 6.8}, "Al1": {"Vzz_1e21_V_per_m2": -1.87, "asymmetry": 0.13, "Vzz_axis": "at 14° to its shortest bond (to Ag)", "isotope": "27Al", "quadrupole_coupling_size_MHz": 6.64, "highest_NQR_line_MHz": 1.99}, "Al2": {"Vzz_1e21_V_per_m2": 2.33, "asymmetry": 0.38, "Vzz_axis": "at 87° to its shortest bond (to Ag)", "isotope": "27Al", "quadrupole_coupling_size_MHz": 8.26, "highest_NQR_line_MHz": 2.41}}}, "ground_state": {"method": "r²SCAN", "program": "dft", "energy_above_hull_meV_per_atom": 81, "magnetic_order": "none"}, "notes_on_the_results": {"notes": ["By Löwdin's projections, Al1's p orbital along the axis of Vzz holds 0.89 electrons, and the two across it 0.78 each on average; Al2's p orbital along the axis of Vzz holds 0.72 electrons, and the two across it 0.84 each on average. These counts move charge from anions to cations, so they compare only between sites with like neighbours, and to about 0.03 electron. In our tests an imbalance of under 0.2 electron followed the gradient poorly.", "At Ag1, Ag2, Ag3 and Ga, a coarser mesh of k-points may change the gradient by up to a quarter, or by 0.04 × 10²¹ V/m² where it is small.", "Where the asymmetry is near 1, Vzz's sign and axis say little."]}, "run_times": {"this_property": ["r²SCAN single point with electric field gradients, 2 runs (13 atoms): 13 s (441 k-points) and 16 s (864 k-points) on 16 vCPUs (AMD EPYC).", "r²SCAN single point (13 atoms, 441 k-points): 13 s on 16 vCPUs (AMD EPYC).", "Together these used 11 vCPU-minutes."]}}